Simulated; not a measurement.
{"formula": "NbNi6Sb", "space_group": "Pmm2", "property": "optical response and colour of a metal", "method": {"name": "r²SCAN", "program": "dft", "known_error": "In our tests on 21 metals, its reflectance near 633 nm missed the measured one by 4 percentage points in the median, but by 19 to 28 in copper, TiN and AuAl₂, and in an earlier test by 38 in VN."}, "notes": ["The spectrum is that of independent particles, without local fields or spin–orbit coupling. The free electrons' damping isn't calculated, but taken as 0.1 eV. The transitions between bands are smeared by 0.1 eV, and their lifetimes, which would smooth peaks and dips, are left out.", "A reflectance is a flat surface's at normal incidence, and the colour is that of its mirror reflection in daylight. They and ε are means over polarisations. The film is free-standing and has that mean ε, and the sunlight is AM1.5G. The sphere is far smaller than the wavelength, and a value for a range is a mean over photon energy.", "The lowest plasmon is taken as the first energy at which ε₁ rises through zero with an ε₂ under 2, or under 5 if that zero is sharp. The strongest peak of energy loss can lie far higher. Over 8 eV ε₁ often grazes zero, so the plasmon can be many eV wide, and another zero could have counted. Its energy hasn't been tested against measurement."], "structure": {"cell": {"a": 4.227, "b": 5.161, "c": 4.496}, "sites": [["Nb", "1a", 0, 0, 0], ["Ni", "1b", 0, 0.5, 0.0154], ["Ni", "1c", 0.5, 0, 0.6515], ["Ni", "2g", 0, 0.2507, 0.4936], ["Ni", "2h", 0.5, 0.2489, 0.1708], ["Sb", "1d", 0.5, 0.5, 0.6758]], "relaxed_in": "r²SCAN", "starting_structure": "a calculated one from the Open Quantum Materials Database"}, "values": {"unscreened_plasma_energy_of_free_electrons_eV": 3.35, "least_unscreened_plasma_energy_over_polarisations_eV": 2.98, "polarisation_of_plasmon_and_onset": "along a", "lowest_plasmon_eV": 16.1, "interband_onset_eV": null, "reflectance_percent": {"450 nm": 59, "550 nm": 59, "633 nm": 58, "650 nm": 58}, "permittivity_at_633_nm": {"ε1": 3.6, "ε2": 30}, "interband_ε2": {"0.5 eV": 59, "0.75 eV": 51, "1 eV": 38, "1.25 eV": 33, "1.5 eV": 32, "2 eV": 30, "3 eV": 18, "5 eV": 9.1}, "colour_CIELAB": {"L*": 81, "a*": 1, "b*": 0, "C*": 1}, "sunlight_absorbed_by_an_opaque_piece_percent": 40, "daylight_through_a_10_nm_film_percent": 16, "width_of_hyperbolic_range_eV": 0.0, "absorption_of_a_small_sphere_in_water_um2_per_um3": {"400 to 700 nm": 11, "700 to 1350 nm": 4.0}, "mean_interband_ε2_from_800_to_2500_nm": 42}, "ground_state": {"method": "r²SCAN", "program": "dft", "energy_above_hull_meV_per_atom": 58, "magnetic_order": "none"}, "notes_on_the_results": {"notes": ["The free electrons' plasma energy is 3.35 eV (3.8 along a, 3.2 along b and 3.0 along c). The plasmon is given for light polarised along a, where the crystal conducts best. That polarisation's ε₁ first rises through zero at 1.35 eV, but with an ε₂ of 30 that is too damped to count as a plasmon. The lowest zero that is sharp, or has little loss, is the plasmon at 16.10 eV.", "For light polarised along a, the ε₂ of the transitions between bands is already over 1 at 0.3 eV, the lowest energy that is looked at, so no onset is given. A clear window, in which it stays under 1 just above the plasmon, is looked for only where the plasmon lies under 5 eV.", "At 633 nm, depending on the polarisation, it reflects 52% along a, 61% along b and 61% along c, a contrast of 9 points.", "The absorption of a small sphere of it in water has no strong, clear peak between 0.5 and 5 eV, but rises to 57 μm² per μm³ by 5 eV. The sphere's plasmon needs ε₁ near −3.5 and a small ε₂.", "From 0.36 eV to 1.34 eV, ε₁ is negative for one polarisation and positive for another, and that is the widest of several such stretches. But to count as hyperbolic it has to be larger in size than ε₂ in both, and no such range is 0.05 eV wide. Within that stretch it comes nearest at 0.52 eV, where ε is −19 + 76i along a, 8.4 + 67i along b and 15 + 59i along c."]}, "run_times": {"this_property": ["r²SCAN single point with independent-particle optics (8 atoms, 588 k-points, 294-point k-mesh for the optics, 138 bands, k·p interpolation between the k-points): 4.1 min on 4 vCPUs (Intel Xeon)."]}}